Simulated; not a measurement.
{"formula": "La3Al5S12", "space_group": "Ia-3d", "property": "effective masses", "method": {"name": "r²SCAN without spin–orbit coupling or phonons, as the bare bands' conductivity masses, averaged over each edge's carriers at 300 K", "program": "The DFT code and BoltzTraP2 26.3.1", "known_error": "In our tests against HSE06 with spin–orbit coupling, r²SCAN's mean masses were 8% off for the electrons of 12 semiconductors and 13% off for the holes of nine, which were mostly too light."}, "notes": ["The distance to the next band is the least at one k-point, among the states within 0.1 eV of the edge.", "Spin–orbit coupling splits a degenerate valence top, and in our tests on nine cubic crystals made the holes' density-of-states mass 1.8 times lighter.", "The remaining notes are on the crystal's structure and ground state.", "The gap in r²SCAN is typically 20 to 30% too narrow, by our tests."], "structure": {"cell": {"a": 15.182}, "sites": [["La", "24c", 0.125, 0, 0.25], ["Al", "16a", 0, 0, 0], ["Al", "24d", 0.375, 0, 0.25], ["S", "96h", 0.0315, 0.0538, 0.6475]], "relaxed_in": "r²SCAN", "starting_structure": "a calculated one from the Open Quantum Materials Database"}, "values": {"electron_mass_mₑ": 0.66, "electron_density_of_states_mass_mₑ": 0.6, "effective_density_of_conduction_states_at_300_K_per_cm3": 1.2e+19, "conduction_bottom_at": "Γ", "distance_to_the_next_conduction_band_eV": 0.13, "hole_mass_mₑ": 1.5, "hole_density_of_states_mass_mₑ": 2.6, "effective_density_of_valence_states_at_300_K_per_cm3": 1.1e+20, "valence_top_at": "Γ", "distance_to_the_next_valence_band_eV": 0.0}, "ground_state": {"method": "r²SCAN", "program": "dft", "energy_above_hull_meV_per_atom": 0, "magnetic_order": "none"}, "notes_on_the_results": {"notes": ["Three bands meet at the valence top, to within 5 meV."]}, "run_times": {"this_property": ["r²SCAN single point with band energies, 6 runs (80 atoms, 2×2×2 k-mesh): from 12 s (bands at 7 k-points) to 16 min (bands at 320 k-points) on 16 vCPUs, summing to 35 min.", "BoltzTraP2, band interpolation and Boltzmann transport (80 atoms, 22 bands, 92 irreducible k-points): 4 s on 4 vCPUs (AMD EPYC).", "Together these used 9.4 vCPU-hours."]}}